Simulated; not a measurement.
{"formula": "MgZrIrIn", "space_group": "F-43m", "property": "Pockels effect", "method": {"name": "r²SCAN perturbation theory for χ⁽²⁾, the Raman tensors, the Born charges and the vibrations at Γ, in a clamped cell at 0 K and at low optical frequency", "program": "The DFT code, with our own scripts for combining those by Veithen, Gonze and Ghosez's formula", "known_error": "In our tests on three crystals whose gaps in r²SCAN are under 1.5 eV, CdSe's r was 0.9 times the measured one, GaAs's 1.4 times, and CuCl's had the wrong sign."}, "notes": ["r is in Voigt's notation, with x, y and z along a, b and c. Symmetry gives the entries that aren't listed, and all change sign in the inverted crystal.", "Each largest value is over all polarisations of the light and directions of the field. The field's sense, which isn't given, is the one that makes r positive, and its parts' signs follow that.", "A field E changes the refractive index n by −n³rE/2.", "A direction in square brackets is a lattice vector's.", "The values leave out spin–orbit coupling.", "The remaining notes are on the crystal's structure and ground state.", "In an intermetallic compound, boride, carbide or silicide of a transition metal, the gap in r²SCAN can be too wide as well as too narrow."], "values": {"largest_r_pm_per_V": 1.05, "largest_n3r_pm_per_V": 84.3, "largest_n3r_over_the_permittivity_along_the_field_pm_per_V": 2.37, "of_the_largest_r": {"light_polarised": "along [111]", "field": "along [111]", "electrons_part_pm_per_V": -0.4, "ions_part_pm_per_V": 1.45, "clamped_permittivity_along_the_field": 35.5, "vibrations_that_give_most": [{"frequency_cm-1": 128, "part_pm_per_V": 1.11, "kinetic_energy": "53% on Ir, 28% on In and 11% on Mg"}, {"frequency_cm-1": 174, "part_pm_per_V": 0.36, "kinetic_energy": "53% on Zr and 41% on In"}]}, "r_pm_per_V": {"r41": -0.91}, "electrons_parts_pm_per_V": {"r41": 0.34}, "ions_parts_pm_per_V": {"r41": -1.25}, "refractive_index": 4.311}, "structure": {"cell": {"a": 6.596}, "sites": [["Mg", "4a", 0, 0, 0], ["Zr", "4c", 0.25, 0.25, 0.25], ["Ir", "4b", 0.5, 0.5, 0.5], ["In", "4d", 0.75, 0.75, 0.75]], "relaxed_in": "r²SCAN", "starting_structure": "a calculated one from the Open Quantum Materials Database"}, "ground_state": {"method": "r²SCAN", "program": "dft", "energy_above_hull_meV_per_atom": 28, "magnetic_order": "none"}, "notes_on_the_results": {"notes": ["The electrons' response keeps r²SCAN's own gap, which is about 1.1 eV on its k-mesh, though a mesh can miss the band edges. The cell is clamped, as above its acoustic resonances, so the part that a piezoelectric strain adds is left out.", "The product n³r is largest for about the same light and field as r.", "The ratio of n³r to the clamped permittivity along the field is largest for about the same light and field as r."]}, "run_times": {"this_property": ["r²SCAN DFPT Raman tensors and χ⁽²⁾ with their ground state (4 atoms, 5×5×5 k-mesh, 7×7×7 k-mesh for the density and further k-points of its own for the field's response): 46 s on 16 vCPUs (Intel Xeon).", "r²SCAN DFPT Γ-point phonons, permittivity and Born charges with their ground state (4 atoms, 6×6×6 k-mesh, further k-points of its own for the field's response): 15 s on 4 vCPUs (AMD EPYC).", "Together these used 13 vCPU-minutes."]}}